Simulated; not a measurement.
{"formula": "Ba2ZnSn3", "space_group": "Fmmm", "property": "Mössbauer parameters", "of": {"nucleus": "119Sn"}, "method": {"name": "r²SCAN", "program": "dft", "known_error": "In our tests its isomer shifts missed 27 measured ones by 0.12 mm/s on average, and its splittings were typically a quarter off, and too large for tin(II)."}, "notes": ["The parameters are for atoms at rest. Velocities are for the γ ray of 23.87 keV. The splitting has the sign of eQVzz, for the excited level's tabulated quadrupole moment Q of −132 mb (Stone, IAEA, INDC(NDS)-0833, 2021). A site's number counts its element's sites in the structure's order.", "The isomer shift is against CaSnO₃ or SnO₂, from the density at the nucleus by a straight line that is fitted to the measured shifts of 27 sites. How well it ranks similar crystals hasn't been tested.", "Spin–orbit coupling is left out, which can move the gradients at and beside Sn. In our tests it moved some heavy elements' by next to nothing, and Bi's in Bi₂Se₃ by over half.", "Where the asymmetry is near 1, the signs and Vzz's axis say little."], "values": {"sites": {"Sn1": {"isomer_shift_mm_per_s": 1.95, "quadrupole_splitting_mm_per_s": 1.62, "Vzz_1e21_V_per_m2": -18.1, "asymmetry": 0.7, "Vzz_axis": "along b"}, "Sn2": {"isomer_shift_mm_per_s": 1.96, "quadrupole_splitting_mm_per_s": 1.39, "Vzz_1e21_V_per_m2": -15.0, "asymmetry": 0.87, "Vzz_axis": "along b"}}, "mean_isomer_shift_mm_per_s": 1.96}, "structure": {"cell": {"a": 9.495, "b": 10.308, "c": 16.458}, "sites": [["Ba", "8f", 0.25, 0.25, 0.25], ["Ba", "8h", 0, 0.2378, 0], ["Zn", "8i", 0, 0, 0.3324], ["Sn", "8i", 0, 0, 0.1732], ["Sn", "16n", 0.2348, 0, 0.4131]], "relaxed_in": "r²SCAN", "starting_structure": "a calculated one from the Alexandria database"}, "ground_state": {"method": "r²SCAN", "program": "dft", "energy_above_hull_meV_per_atom": 27, "magnetic_order": "none"}, "notes_on_the_results": {"notes": ["By Löwdin's projections, Sn1's valence shell holds 1.41 s and 3.08 p electrons, of which the p orbital along the axis of Vzz holds 1.23 electrons, and the two across it 0.93 each on average; Sn2's valence shell holds 1.41 s and 3.05 p electrons, of which the p orbital along the axis of Vzz holds 1.19 electrons, and the two across it 0.93 each on average. These counts move charge from anions to cations, so they compare only between sites with like neighbours, and to about 0.03 electron. In our tests such counts followed large changes of a gradient, but not always those of about 10%. In a few test crystals an s electron was worth about +3.6 mm/s of shift, and a p electron −0.4."]}, "run_times": {"this_property": ["r²SCAN single point with electric field gradients, 2 runs (12 atoms): 12 s (243 k-points) and 20 s (512 k-points) on 16 vCPUs (AMD EPYC).", "r²SCAN single point (12 atoms, 243 k-points): 15 s on 16 vCPUs (AMD EPYC).", "Together these used 13 vCPU-minutes."]}}